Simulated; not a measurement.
{"subject": "A step of wet etching: the Si–Si bond of Si(SiH₃)(OH)₂–SiH₃, attacked in water by HF₂⁻, with 6 further water molecules", "context": "The cluster is a free molecule that stands for one site of silicon, with no lattice to hold it. The etchant is met in buffered and dilute HF. Clusters and etchants are crossed systematically, so this needn't be a workable etch, and one step's rate isn't a film's etch rate.", "cluster_smiles": "O[Si:1](O)([SiH3])[SiH3:2]", "etchant_smiles": "[F-:3].F", "numbered_atoms": "1 is the centre, 2 leaves it, and 3 or an atom like it attacks. Protons on N, O, S and halogens are free to move, so the names are of the starting forms.", "total_charge": -1, "method": {"search": "A learned potential (OrbMol-v2), with a correction for the solvent that we fitted to DFT, searched at random for the complexes, intermediates and saddles, with protons passing directly or by way of the other molecules. It kept only paths on which the named etchant breaks the named bond, though a water may bind the centre too, and which leave the cluster's other bonds whole. So an attack by another of the molecules, on another bond or on a capping group may be faster. Most of that search ran on a quicker network that we taught to copy the potential, which then refined the lowest. All structures are closed shells, so no path by way of radicals, or of the solid's own electrons and holes, was searched.", "structures_and_vibrations": "B3LYP-D4 in PySCF, in a C-PCM continuum of water with SMD's radii (but at least 2 Å for metals), then converged the lowest candidates, followed each saddle downhill to both its ends by relaxations in short steps, and gave the vibrations, by differences of its forces. Its basis is def2-SVP on H to F, and def2-TZVP on heavier atoms without the main groups' f functions, with diffuse functions on N, chalcogens and halogens. Every structure, vibration and energy here is from DFT or beyond. ", "energies": "Final energies are single points by PySCF, in the def2-TZVPD basis with density fitting, in SMD's continuum of water at 25 °C, with SMD18's radii for Br and I and at least 2 Å for each metal. Elements past Kr have def2's scalar-relativistic core potentials, and there is no other relativity, no spin–orbit coupling and no counterpoise correction. The second continuum is C-PCM, with 1.2 times the van der Waals radii (1.32 Å for H, and at least 2.4 Å for metals) and no surface tensions. The values in a vacuum are on the same structures. There most ions with two or more negative charges don't bind their last electrons, which only the basis holds in. CCSD(T) is a composite estimate of its basis limit in a vacuum, with ωB97M-V's solvation energy added: Hartree–Fock in quadruple zeta, MP2's correlation extrapolated from triple and quadruple zeta (both by PySCF), and Psi4's DLPNO-CCSD(T) less its local MP2 in triple zeta, with its normal cut-offs, but for a tight one on pairs and looser ones on triples. The bases are jun-cc-pV(n+d)Z for H, B to F and Al to Cl, cc-pwCVnZ for the d block, and aug-cc-pwCVnZ less its highest diffuse shell for the heavier p block, with core potentials from Cu on. The d block's outer cores and the heavier p block's d shells are correlated, and other cores are frozen. On 14 small reactions of ours, the local approximation was 0.014 eV (0.6% of their mean size) from canonical CCSD(T) on average, and at most 0.04 eV (3%), and bound every complex a little too weakly.", "charges_and_bond_orders": "Charges, Wiberg's bond orders (both in intrinsic atomic orbitals) and frontier levels are ωB97M-V's in SMD. Atoms are numbered by their lines in that point's own structure, and angles are in degrees.", "free_energies": "A free energy adds to each method's energy the zero-point and thermal terms of a rigid rotor and harmonic oscillator, with Grimme's free-rotor entropy for soft modes, at 1 mol/L. Each state is the lowest arrangement that was found for it, with no symmetry number or entropy of conformers, so values are for one bond. Changes of conformer and of hydrogen bonds, the moves of protons away from an intermediate's centre or within the reactants' and products' complexes, and a metal's uptake of water are all taken to be fast.", "barriers_and_rates": "The barrier is the largest rise in free energy along the path, from the separate reactants, their complex, or any intermediate that is reached before that rise's top. B3LYP-D4, with estimated thermal terms, judges which minima off the path are so reached. But where such a minimum seemed deep enough to raise the barrier, and its way in lay within about 30 kJ/mol of that top, ωB97M-V at 25 °C settles it for all methods. Every method's barrier is along the path that is lowest by ωB97M-V, which needn't be its own lowest. Rates are Eyring's, with no tunnelling or recrossing. The continuum is that of pure water at 25 °C at every temperature, which is a rough stand-in for a hot or concentrated bath, and its own entropy is counted in the energy. Bringing molecules together costs a gas's entropy here, so a barrier from the separate reactants probably grows too fast with temperature, by roughly 15 kJ/mol in 100 K, and these rates give no reliable activation energy."}, "known_errors": "These calculations missed their check against measurements, in every method. On 31 measured rates of molecules in water, ωB97M-V's barriers are 13 kJ/mol (17%) off on average, which is over a hundredfold in rate. It orders 49 of 53 clearly different pairs of molecules' rates rightly, but its differences are about as far off as the measured ones are large. Against 19 etch rates of Si, Ge and their compounds, each taken as one site's barrier, it's 27 kJ/mol (30%) off, and orders only 16 of 21 clear pairs rightly, so it doesn't predict selectivities. Its 22 activation energies are 30 kJ/mol (51%) too low on average. No molecule tested an oxidation, fluoride's attack on Si, or any bond of Si or Ge but Si–O, and nothing tested HfO₂, ZrO₂, a low-k film or any III–V compound but AlN. For Si–Si and Si–H bonds, ωB97M-V's barriers are 4 kJ/mol (5%) off on average against five etch rates of silicon, in baths with no oxidant. In our own tests, three new searches in place of the one, with an earlier and less thorough way of following them up, moved 102 barriers by 4 kJ/mol (6%) on average, 13 of them by over 10, and by at most 26. Converging and vibrating the structures again in a triple-zeta basis on every atom moved 21 smaller cases' barriers by 1.2 kJ/mol (1.4%) on average, and by at most 4. The forces leave out the grid's response. Adding it, on a finer grid, moved 34 structures' free energies by 0.3 kJ/mol on average (0.4% of a typical barrier), and by at most 3.", "separate_reactants": {"about": "The zero of every level is the cluster alone at 1 mol/L, and the etchant together with its waters at 1 mol/L, each in the continuum.", "cluster": {"centre": "Si2", "centre's_charge": 1.08, "centre's_neighbours": [{"atoms": "Si2–Si5", "group": "SiH₃, which leaves", "length_ang": 2.353, "bond_order": 0.93, "charge": 0.33}, {"atoms": "Si2–O1", "group": "OH", "length_ang": 1.664, "bond_order": 0.75, "charge": -0.91, "hydrogen_bonds_accepted": 0, "angle_from_the_leaving_atom": 111}, {"atoms": "Si2–O3", "group": "OH", "length_ang": 1.664, "bond_order": 0.75, "charge": -0.91, "hydrogen_bonds_accepted": 0, "angle_from_the_leaving_atom": 104}, {"atoms": "Si2–Si4", "group": "SiH₃", "length_ang": 2.353, "bond_order": 0.93, "charge": 0.33, "angle_from_the_leaving_atom": 115}], "highest_filled_eV": -9.265, "lowest_empty_eV": 0.773}, "etchant_with_its_waters": {"molecules": "HF₂⁻ + 6 H₂O", "highest_filled_eV": -11.17}}, "mechanism": "associative: the centre takes a new group, and the bond breaks afterwards", "lowest_path_found": [{"point": "the reactants' complex", "molecules": "Si₃H₈O₂ + HF₂⁻ + 6 H₂O", "free_energy_at_25_C_kJ_per_mol": {"ωB97M-V": 17.2, "PBE0-D3(BJ)": 8.6, "r²SCAN-D4": 12.1, "LC-ωPBE-D3(BJ)": 14.5, "ωB97M-V in C-PCM": 11.2}, "energy_without_thermal_terms_by_ωB97M-V_kJ_per_mol": -40.7, "centre": "Si2", "centre's_charge": 1.05, "centre's_neighbours": [{"atoms": "Si2–Si5", "group": "SiH₃, which leaves", "length_ang": 2.356, "bond_order": 0.94, "charge": 0.33}, {"atoms": "Si2–O1", "group": "OH", "length_ang": 1.659, "bond_order": 0.75, "charge": -0.9, "hydrogen_bonds_accepted": 1, "angle_from_the_leaving_atom": 106}, {"atoms": "Si2–O3", "group": "OH", "length_ang": 1.66, "bond_order": 0.76, "charge": -0.9, "hydrogen_bonds_accepted": 1, "angle_from_the_leaving_atom": 111}, {"atoms": "Si2–Si4", "group": "SiH₃", "length_ang": 2.355, "bond_order": 0.93, "charge": 0.33, "angle_from_the_leaving_atom": 114}]}, {"point": "saddle 1", "what": "Between the two ends of its descents, Si2–F6 forms.", "unstable_mode_per_cm": "120i", "that_mode_mostly_changes": ["Si2–F6"], "free_energy_at_25_C_kJ_per_mol": {"ωB97M-V": 45.5, "PBE0-D3(BJ)": 45.7, "r²SCAN-D4": 41.9, "LC-ωPBE-D3(BJ)": 49.0, "ωB97M-V in C-PCM": 42.5}, "energy_without_thermal_terms_by_ωB97M-V_kJ_per_mol": -17.3, "centre": "Si2", "centre's_charge": 1.13, "centre's_neighbours": [{"atoms": "Si2–Si5", "group": "SiH₃, which leaves", "length_ang": 2.388, "bond_order": 0.86, "charge": 0.24}, {"atoms": "Si2–O1", "group": "OH", "length_ang": 1.689, "bond_order": 0.7, "charge": -0.87, "hydrogen_bonds_accepted": 1, "angle_from_the_leaving_atom": 95}, {"atoms": "Si2–O3", "group": "OH", "length_ang": 1.68, "bond_order": 0.72, "charge": -0.88, "hydrogen_bonds_accepted": 1, "angle_from_the_leaving_atom": 96}, {"atoms": "Si2–Si4", "group": "SiH₃", "length_ang": 2.35, "bond_order": 0.91, "charge": 0.32, "angle_from_the_leaving_atom": 103}, {"atoms": "Si2–F6", "group": "F", "length_ang": 2.091, "bond_order": 0.23, "charge": -0.65, "hydrogen_bonds_accepted": 2, "angle_from_the_leaving_atom": 177}]}, {"point": "intermediate 1", "what": "an adduct", "molecules": "Si₃H₈O₂F⁻ + HF + 6 H₂O", "free_energy_at_25_C_kJ_per_mol": {"ωB97M-V": 35.4, "PBE0-D3(BJ)": 35.8, "r²SCAN-D4": 32.3, "LC-ωPBE-D3(BJ)": 41.5, "ωB97M-V in C-PCM": 29.3}, "energy_without_thermal_terms_by_ωB97M-V_kJ_per_mol": -27.2, "centre": "Si2", "centre's_charge": 1.21, "centre's_neighbours": [{"atoms": "Si2–Si5", "group": "SiH₃, which leaves", "length_ang": 2.424, "bond_order": 0.81, "charge": 0.18}, {"atoms": "Si2–O1", "group": "OH", "length_ang": 1.707, "bond_order": 0.67, "charge": -0.88, "hydrogen_bonds_accepted": 1, "angle_from_the_leaving_atom": 91}, {"atoms": "Si2–O3", "group": "OH", "length_ang": 1.689, "bond_order": 0.69, "charge": -0.89, "hydrogen_bonds_accepted": 1, "angle_from_the_leaving_atom": 93}, {"atoms": "Si2–Si4", "group": "SiH₃", "length_ang": 2.373, "bond_order": 0.87, "charge": 0.28, "angle_from_the_leaving_atom": 96}, {"atoms": "Si2–F6", "group": "F", "length_ang": 1.84, "bond_order": 0.37, "charge": -0.64, "hydrogen_bonds_accepted": 1, "angle_from_the_leaving_atom": 177}]}, {"point": "saddle 2", "what": "Between the two ends of its descents, Si2–Si5 breaks.", "unstable_mode_per_cm": "63i", "that_mode_mostly_changes": ["Si2–Si5"], "free_energy_at_25_C_kJ_per_mol": {"ωB97M-V": 57.1, "PBE0-D3(BJ)": 56.5, "r²SCAN-D4": 53.3, "LC-ωPBE-D3(BJ)": 73.2, "ωB97M-V in C-PCM": 55.4}, "energy_without_thermal_terms_by_ωB97M-V_kJ_per_mol": -2.3, "centre": "Si2", "centre's_charge": 1.49, "centre's_neighbours": [{"atoms": "Si2–Si5", "group": "SiH₃, which leaves", "length_ang": 3.26, "bond_order": 0.21, "charge": -0.24}, {"atoms": "Si2–O1", "group": "OH", "length_ang": 1.668, "bond_order": 0.7, "charge": -0.87, "hydrogen_bonds_accepted": 1, "angle_from_the_leaving_atom": 79}, {"atoms": "Si2–O3", "group": "OH", "length_ang": 1.639, "bond_order": 0.76, "charge": -0.9, "hydrogen_bonds_accepted": 1, "angle_from_the_leaving_atom": 87}, {"atoms": "Si2–Si4", "group": "SiH₃", "length_ang": 2.323, "bond_order": 0.93, "charge": 0.32, "angle_from_the_leaving_atom": 74}, {"atoms": "Si2–F6", "group": "F", "length_ang": 1.653, "bond_order": 0.56, "charge": -0.61, "hydrogen_bonds_accepted": 0, "angle_from_the_leaving_atom": 173}]}, {"point": "intermediate 2", "what": "an intermediate with the bond broken and a new group on the centre", "molecules": "Si₂H₅O₂F + SiH₃⁻ + F⁻ + H₃O⁺ + 5 H₂O", "free_energy_at_25_C_kJ_per_mol": {"ωB97M-V": 38.8, "PBE0-D3(BJ)": 34.2, "r²SCAN-D4": 28.2, "LC-ωPBE-D3(BJ)": 52.2, "ωB97M-V in C-PCM": 36.6}, "energy_without_thermal_terms_by_ωB97M-V_kJ_per_mol": -11.4, "centre": "Si2", "centre's_charge": 1.58, "centre's_neighbours": [{"atoms": "Si2–Si5", "group": "SiH₃, which leaves", "length_ang": 4.153, "bond_order": 0, "charge": -0.23}, {"atoms": "Si2–O1", "group": "OH", "length_ang": 1.631, "bond_order": 0.78, "charge": -0.91, "hydrogen_bonds_accepted": 1, "angle_from_the_leaving_atom": 44}, {"atoms": "Si2–O3", "group": "OH", "length_ang": 1.634, "bond_order": 0.77, "charge": -0.91, "hydrogen_bonds_accepted": 1, "angle_from_the_leaving_atom": 128}, {"atoms": "Si2–Si4", "group": "SiH₃", "length_ang": 2.341, "bond_order": 0.91, "charge": 0.29, "angle_from_the_leaving_atom": 68}, {"atoms": "Si2–F6", "group": "F", "length_ang": 1.628, "bond_order": 0.6, "charge": -0.59, "hydrogen_bonds_accepted": 0, "angle_from_the_leaving_atom": 127}]}, {"point": "saddle 3", "what": "Between the two ends of its descents, H14 moves from O1 to Si5.", "unstable_mode_per_cm": "769i", "that_mode_mostly_changes": ["Si5–H14", "O1–H14"], "free_energy_at_25_C_kJ_per_mol": {"ωB97M-V": 40.9, "PBE0-D3(BJ)": 32.7, "r²SCAN-D4": 22.2, "LC-ωPBE-D3(BJ)": 52.4, "ωB97M-V in C-PCM": 40.5}, "energy_without_thermal_terms_by_ωB97M-V_kJ_per_mol": -0.5, "centre": "Si2", "centre's_charge": 1.56, "centre's_neighbours": [{"atoms": "Si2–Si5", "group": "SiH₃, which leaves", "length_ang": 4.228, "bond_order": 0, "charge": -0.1}, {"atoms": "Si2–O1", "group": "OH", "length_ang": 1.615, "bond_order": 0.83, "charge": -0.95, "hydrogen_bonds_accepted": 1, "angle_from_the_leaving_atom": 37}, {"atoms": "Si2–O3", "group": "OH", "length_ang": 1.641, "bond_order": 0.76, "charge": -0.91, "hydrogen_bonds_accepted": 1, "angle_from_the_leaving_atom": 120}, {"atoms": "Si2–Si4", "group": "SiH₃", "length_ang": 2.339, "bond_order": 0.92, "charge": 0.31, "angle_from_the_leaving_atom": 131}, {"atoms": "Si2–F6", "group": "F", "length_ang": 1.636, "bond_order": 0.6, "charge": -0.59, "hydrogen_bonds_accepted": 0, "angle_from_the_leaving_atom": 71}], "other_changing_bonds": [{"atoms": "O1–H14", "length_ang": 1.152, "bond_order": 0.47}, {"atoms": "Si5–H14", "length_ang": 1.939, "bond_order": 0.44}], "other_imaginary_modes_counted_as_real_per_cm": ["16i"]}, {"point": "the products' complex", "molecules": "Si₂H₅O₂F + SiH₄ + F⁻ + 6 H₂O", "free_energy_at_25_C_kJ_per_mol": {"ωB97M-V": -110.1, "PBE0-D3(BJ)": -87.9, "r²SCAN-D4": -105.0, "LC-ωPBE-D3(BJ)": -94.9, "ωB97M-V in C-PCM": -108.0}, "energy_without_thermal_terms_by_ωB97M-V_kJ_per_mol": -161.8, "centre": "Si2", "centre's_charge": 1.56, "centre's_neighbours": [{"atoms": "Si2–Si5", "group": "SiH₄, which leaves", "length_ang": 4.303, "bond_order": 0, "charge": 0.57}, {"atoms": "Si2–O1", "group": "OH", "length_ang": 1.629, "bond_order": 0.81, "charge": -0.92, "hydrogen_bonds_accepted": 1}, {"atoms": "Si2–O3", "group": "OH", "length_ang": 1.635, "bond_order": 0.77, "charge": -0.92, "hydrogen_bonds_accepted": 1}, {"atoms": "Si2–Si4", "group": "SiH₃", "length_ang": 2.339, "bond_order": 0.92, "charge": 0.31}, {"atoms": "Si2–F6", "group": "F", "length_ang": 1.627, "bond_order": 0.6, "charge": -0.58, "hydrogen_bonds_accepted": 0}]}], "barrier": {"at_25_C_kJ_per_mol": {"ωB97M-V": 57.1, "PBE0-D3(BJ)": 56.5, "r²SCAN-D4": 53.3, "LC-ωPBE-D3(BJ)": 73.2, "ωB97M-V in C-PCM": 55.4}, "range_over_the_methods_kJ_per_mol": 19.9, "that_range_as_percent_of_ωB97M-V's_barrier": 35, "by_ωB97M-V_it_runs": "from the separate reactants to saddle 2", "its_parts_by_ωB97M-V_kJ_per_mol": {"energy_in_a_vacuum": -21.4, "the_continuum": 19.1, "zero_point_energy": 4.0, "thermal_enthalpy": -1.2, "minus_T_times_entropy": 56.6}, "the_same_rise_by_the_structures'_B3LYP-D4_kJ_per_mol": 66.1}, "rates": [{"celsius": 25, "barrier_by_ωB97M-V_kJ_per_mol": 57.1, "log10_of_the_rate_per_second_with_1_mol_per_L_of_etchant": {"ωB97M-V": 2.8, "PBE0-D3(BJ)": 2.9, "r²SCAN-D4": 3.5, "LC-ωPBE-D3(BJ)": 0.0, "ωB97M-V in C-PCM": 3.1}, "log10_of_the_dilute_rate_constant_from_the_separate_reactants_by_ωB97M-V_L_per_mol_s": 2.8}, {"celsius": 80, "barrier_by_ωB97M-V_kJ_per_mol": 68.1, "log10_of_the_rate_per_second_with_1_mol_per_L_of_etchant": {"ωB97M-V": 2.8, "PBE0-D3(BJ)": 2.9, "r²SCAN-D4": 3.4, "LC-ωPBE-D3(BJ)": 0.4, "ωB97M-V in C-PCM": 3.1}}], "net_reaction": {"about": "That bond's reaction with the neutral reagent, between separate molecules in the continuum with no explicit water, each at 1 mol/L but for water, which is pure. Against eight measured equilibria, ωB97M-V's net reactions are 28 kJ/mol (109%) too favourable for the four in which HF replaces a borate's OH, and 6 (47%) off on average for the rest. Against the NBS tables (Wagman et al., J. Phys. Chem. Ref. Data 11, Suppl. 2, 1982), ωB97M-V in SMD hydrates a lone HF 14 kJ/mol (43%) too weakly, and a water 4 kJ/mol (16%) too strongly, which by itself makes the side with HF too high.", "smiles": "F + O[Si](O)([SiH3])[SiH3] >> O[Si](O)(F)[SiH3] + [SiH4]", "free_energy_at_25_C_kJ_per_mol": {"ωB97M-V": -163.4, "PBE0-D3(BJ)": -140.1, "r²SCAN-D4": -158.7, "LC-ωPBE-D3(BJ)": -147.7, "CCSD(T)": -158.3, "ωB97M-V in C-PCM": -165.0}, "energy_without_thermal_terms_by_ωB97M-V_kJ_per_mol": -156.4}, "starts_in_the_search": 9155, "series": ["Si–SiH₃, with OH or SiH₃ on the centre, in which what changes is the number of SiH₃ groups on the centre", "Si(SiH₃)–SiH₃, with H or OH on the centre, in which what changes is the number of OH groups on the centre", "Si(SiH₃)–SiH₃, with OH or F on the centre, in which what changes is the number of F groups on the centre", "M(OH)₂ with two M′H₃ groups, one of which leaves, in which what changes is the elements M and M′", "Si(SiH₃)(OH)₂–SiH₃ with each etchant"], "structures_ang": {"the separate cluster": ["O -1.272 -1.494 0.429", "Si -0.250 -0.180 0.429", "O -0.117 0.490 1.946", "Si -1.259 1.321 -1.077", "Si 1.951 -0.820 -0.104", "H -1.014 -2.288 0.924", "H -0.899 0.903 2.347", "H -2.605 1.724 -0.587", "H -0.422 2.542 -1.217", "H -1.409 0.693 -2.417", "H 2.867 0.349 -0.034", "H 1.998 -1.378 -1.482", "H 2.433 -1.861 0.844"], "the reactants' complex": ["O -1.365 -1.216 -0.208", "Si 0.076 -1.843 0.322", "O 1.282 -0.703 0.265", "Si 0.805 -3.545 -1.133", "Si -0.301 -2.563 2.534", "F 1.171 1.312 1.857", "F 2.431 3.054 0.994", "O -3.124 0.089 1.438", "O -1.359 2.233 1.551", "O -1.245 2.817 -1.153", "O 1.493 3.094 -1.613", "O 1.632 0.379 -2.240", "O -1.182 0.345 -2.338", "H -3.229 -0.429 2.250", "H 1.246 0.074 0.897", "H -0.188 -4.653 -1.174", "H 0.970 -3.016 -2.515", "H 2.109 -4.107 -0.689", "H 0.914 -3.242 3.059", "H -1.435 -3.523 2.590", "H -0.616 -1.409 3.419", "H -0.466 1.856 1.714", "H -2.537 -0.454 0.860", "H -1.291 1.244 -1.931", "H 1.638 -0.045 -1.348", "H -1.981 1.471 1.600", "H -1.308 2.632 -0.184", "H -0.288 2.999 -1.307", "H 1.876 3.140 -0.713", "H 1.633 2.160 -1.890", "H 2.331 -0.057 -2.749", "H -0.218 0.296 -2.515", "H 1.870 2.268 1.398", "H -1.343 -0.658 -1.047"], "saddle 1": ["O 1.241 -0.110 -1.514", "Si 1.664 -0.552 0.060", "O 0.728 0.016 1.333", "Si 2.828 -2.567 0.385", "Si 3.370 1.107 0.272", "F 0.153 -1.971 -0.210", "F -3.534 -0.456 1.682", "O -2.007 -1.657 -1.707", "O -3.056 1.582 0.567", "O -2.537 1.034 -1.987", "O -0.087 2.340 -1.730", "O -1.202 -1.822 2.076", "O -0.521 2.400 1.065", "H 0.602 -0.709 -1.931", "H 0.017 -0.580 1.674", "H 2.253 -3.363 1.507", "H 4.270 -2.353 0.710", "H 2.792 -3.419 -0.837", "H 2.904 2.521 0.123", "H 4.465 0.936 -0.733", "H 4.046 1.046 1.606", "H -3.311 0.464 1.182", "H -1.836 -2.130 -2.535", "H -1.200 -1.806 -1.153", "H -2.938 1.381 -0.409", "H -2.167 1.922 0.851", "H -1.667 1.500 -2.006", "H -2.313 0.072 -1.940", "H 0.464 1.526 -1.724", "H -0.205 2.540 -0.777", "H -0.887 -2.120 1.196", "H -2.064 -1.382 1.912", "H -0.009 1.570 1.248", "H -0.259 3.039 1.744"], "intermediate 1": ["O 1.512 -0.159 -1.763", "Si 1.683 -0.724 -0.162", "O 0.563 -0.226 1.000", "Si 3.195 -2.479 0.356", "Si 3.209 1.090 0.343", "F 0.564 -2.107 -0.632", "F -3.596 0.288 2.323", "O -2.002 -1.854 -1.219", "O -2.976 1.896 0.697", "O -2.586 0.818 -1.717", "O -0.128 2.113 -1.841", "O -1.762 -1.611 1.564", "O -0.335 2.305 0.975", "H 1.024 -0.769 -2.340", "H -0.234 -0.788 1.170", "H 2.619 -3.470 1.313", "H 4.474 -2.005 0.964", "H 3.580 -3.249 -0.866", "H 2.762 2.494 0.060", "H 4.500 0.955 -0.412", "H 3.635 1.117 1.782", "H -3.328 1.018 1.584", "H -2.336 -2.575 -1.774", "H -1.029 -2.001 -1.133", "H -2.924 1.462 -0.206", "H -2.030 2.139 0.890", "H -1.709 1.252 -1.858", "H -2.382 -0.137 -1.594", "H 0.502 1.359 -1.870", "H -0.144 2.366 -0.893", "H -2.052 -1.797 0.647", "H -2.418 -0.966 1.904", "H 0.043 1.389 1.074", "H 0.107 2.859 1.634"], "saddle 2": ["O -1.487 -1.198 -0.134", "Si -1.216 -0.335 -1.536", "O -0.074 0.836 -1.417", "Si -1.399 -1.405 -3.590", "Si 1.226 -2.493 -1.657", "F -2.581 0.595 -1.457", "F 1.476 2.257 2.258", "O 0.886 -0.203 3.289", "O -0.920 3.303 -0.619", "O -0.835 2.622 1.892", "O -1.717 0.154 2.214", "O 2.580 -1.451 1.509", "O 2.100 0.855 0.038", "H -0.819 -1.903 -0.041", "H 0.769 0.744 -0.871", "H -2.454 -0.790 -4.458", "H -0.119 -1.327 -4.337", "H -1.775 -2.827 -3.391", "H 1.307 -3.646 -2.646", "H 2.501 -1.767 -2.060", "H 1.801 -3.248 -0.453", "H -1.808 3.483 -0.967", "H 1.185 0.693 3.014", "H -0.055 -0.215 3.016", "H -0.651 2.438 -1.019", "H -0.939 2.909 0.924", "H 0.255 2.481 2.072", "H -1.254 1.712 1.985", "H -2.580 -0.004 2.626", "H -1.711 -0.363 1.370", "H 2.176 -2.184 1.012", "H 1.904 -1.153 2.165", "H 1.895 1.437 0.807", "H 2.331 -0.006 0.461"], "intermediate 2": ["O -1.314 -0.906 -0.457", "Si -1.165 0.072 -1.753", "O -0.538 1.531 -1.368", "Si -0.048 -0.970 -3.527", "Si 0.220 -3.693 -0.681", "F -2.672 0.464 -2.229", "F 1.445 2.405 2.176", "O 1.470 -0.270 2.707", "O -1.855 3.377 0.145", "O -0.926 2.350 2.348", "O -1.305 -0.236 2.153", "O 2.549 -0.941 0.267", "O 1.844 1.657 -0.359", "H -0.853 -1.853 -0.516", "H 0.401 1.583 -0.977", "H 0.049 -0.029 -4.675", "H 1.325 -1.341 -3.099", "H -0.769 -2.190 -3.969", "H 0.075 -4.806 0.347", "H 0.161 -4.545 -1.940", "H 1.740 -3.556 -0.611", "H -2.814 3.271 0.049", "H 1.567 0.703 2.593", "H 0.505 -0.409 2.608", "H -1.454 2.738 -0.495", "H -1.327 2.778 1.519", "H 0.171 2.413 2.271", "H -1.150 1.366 2.298", "H -2.055 -0.655 2.601", "H -1.371 -0.490 1.195", "H 2.078 -1.705 -0.109", "H 2.159 -0.815 1.169", "H 1.732 1.985 0.568", "H 2.125 0.717 -0.248"], "saddle 3": ["O -0.621 -1.203 -0.515", "Si -0.901 -0.169 -1.724", "O 0.049 1.169 -1.686", "Si -3.129 0.535 -1.827", "Si 0.765 -3.945 -0.806", "F -0.543 -0.944 -3.119", "F 1.961 2.676 1.128", "O 1.744 0.293 2.441", "O -0.194 3.034 0.238", "O -1.934 2.073 1.915", "O -0.914 -0.427 2.031", "O 2.755 -1.235 0.391", "O 2.579 1.115 -1.031", "H -0.034 -2.188 -0.616", "H 1.043 1.092 -1.494", "H -3.499 1.221 -0.562", "H -3.349 1.475 -2.958", "H -4.022 -0.640 -2.005", "H -0.020 -4.764 -1.808", "H 2.169 -4.156 -1.334", "H 0.778 -4.898 0.371", "H 0.840 2.886 0.696", "H 1.813 1.179 2.020", "H 0.791 0.056 2.382", "H -0.889 2.690 0.897", "H -0.220 2.405 -0.534", "H -2.803 2.041 1.485", "H -1.647 1.126 1.993", "H -0.845 -0.775 1.101", "H -1.345 -1.122 2.551", "H 2.022 -1.795 0.072", "H 2.388 -0.761 1.181", "H 2.714 0.230 -0.609", "H 2.495 1.727 -0.266"], "the products' complex": ["O -0.992 -1.626 -0.056", "Si 0.547 -1.591 -0.587", "O 1.249 -0.129 -0.383", "Si 0.592 -2.419 -2.775", "Si 1.873 -2.041 3.482", "F 1.459 -2.564 0.346", "F 0.040 1.743 -1.608", "O -2.331 0.512 -1.695", "O -0.555 3.167 0.498", "O -1.683 -0.168 2.022", "O 1.363 1.262 -3.858", "O 0.714 1.258 2.093", "O -3.033 1.852 0.664", "H -1.469 0.995 -1.735", "H 0.447 -1.902 3.111", "H -0.351 -1.646 -3.621", "H 0.185 -3.849 -2.783", "H 1.961 -2.305 -3.340", "H 2.029 -1.731 4.927", "H 2.707 -1.103 2.696", "H 2.322 -3.435 3.242", "H -0.301 2.722 -0.355", "H -2.102 -0.330 -1.263", "H -2.261 2.460 0.682", "H -0.340 4.105 0.390", "H -1.262 -1.101 0.766", "H -0.836 0.309 2.194", "H -2.255 0.524 1.611", "H 0.869 1.460 -3.024", "H 2.137 0.758 -3.566", "H 1.076 0.731 1.353", "H 0.326 2.040 1.641", "H 0.809 0.644 -0.864", "H -2.932 1.398 -0.205"]}, "run_times": ["search by a learned potential (OrbMol-v2) plus a model of solvation (34 atoms): 1,042 s on 32 vCPUs (Intel Xeon).", "convergence of saddles, with the descents to their ends, by B3LYP-D4 in C-PCM water, in PySCF, 4 runs (34 atoms): 1,141 to 1,462 s each on 16 vCPUs (AMD EPYC, Intel Xeon).", "relaxation of the lowest candidates by B3LYP-D4 in C-PCM water, in PySCF, 6 runs (34 atoms): 123 to 761 s each on 16 vCPUs (AMD EPYC, Intel Xeon).", "vibrations by B3LYP-D4 in C-PCM water, in PySCF, 7 runs (34 atoms): 856 to 1,728 s each on 32 vCPUs (AMD EPYC, Intel Xeon).", "def2-TZVPD single points in PySCF, in four functionals in SMD water, and in ωB97M-V also in C-PCM and a vacuum, 9 runs (34 atoms): 855 to 1,053 s each on 8 vCPUs (AMD EPYC, Intel Xeon).", "search by a learned potential (OrbMol-v2) plus a model of solvation, 2 runs (13 to 21 atoms): 25 to 1,103 s each on 16 vCPUs (AMD EPYC).", "relaxation of the lowest candidates by B3LYP-D4 in C-PCM water, in PySCF, 5 runs (2 to 21 atoms): 12 to 281 s each on 4 vCPUs (AMD EPYC).", "vibrations by B3LYP-D4 in C-PCM water, in PySCF, 4 runs (2 to 13 atoms): 7 to 368 s each on 4 vCPUs (AMD EPYC).", "vibrations by B3LYP-D4 in C-PCM water, in PySCF (21 atoms): 340 s on 16 vCPUs (AMD EPYC).", "search by a learned potential (OrbMol-v2) plus a model of solvation, 3 runs (2 to 10 atoms): 11 to 263 s each on 4 vCPUs (AMD EPYC).", "def2-TZVPD single points in PySCF, in four functionals in SMD water, and in ωB97M-V also in C-PCM and a vacuum, 5 runs (2 to 21 atoms): 11 to 374 s each on 4 vCPUs (AMD EPYC)."]}